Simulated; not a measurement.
{"formula": "KV2SbO8", "space_group": "Pnma", "property": "effective masses", "method": {"name": "r²SCAN without spin–orbit coupling or phonons, as the bare bands' conductivity masses, averaged over each edge's carriers at 300 K", "program": "The DFT code and BoltzTraP2 26.3.1"}, "notes": ["A carrier's mass is the harmonic mean over directions.", "The distance to the next band is the least at one k-point, among the states within 0.1 eV of the edge.", "Values are capped at 50 mₑ. A heavier mass is only rough, and the interpolation's noise can make it far too light.", "Coordinates of k are in the reciprocal axes of the conventional cell.", "The remaining notes are on the crystal's structure and ground state.", "In a chromate or an alkali metal's vanadate, the gap in r²SCAN can be too wide, as four were by 15 to 23% in our tests."], "caution": "Some of these results are doubtful; see the notes after them.", "structure": {"cell": {"a": 14.799, "b": 5.548, "c": 8.6}, "sites": [["K", "4c", 0.118, 0.25, 0.0554], ["V", "4c", 0.2155, 0.25, 0.4845], ["V", "4c", 0.4753, 0.25, 0.791], ["Sb", "4c", 0.3792, 0.25, 0.1793], ["O", "4c", 0.1329, 0.25, 0.3653], ["O", "4c", 0.3175, 0.25, 0.3816], ["O", "4c", 0.3863, 0.25, 0.6849], ["O", "4c", 0.45, 0.25, 0.9861], ["O", "8d", 0.04, 0.5023, 0.7672], ["O", "8d", 0.2072, 0.5087, 0.6011]], "relaxed_in": "r²SCAN", "starting_structure": "a measured one from the Crystallography Open Database"}, "values": {"electron_mass_mₑ": 3.7, "electron_masses_by_direction_mₑ": {"along b": 1.4, "along a": 11, "along c": "over 50"}, "electron_density_of_states_mass_mₑ": 9.0, "effective_density_of_conduction_states_at_300_K_per_cm3": 6.7e+20, "conduction_bottom_at": "near k = (0, 0.47, 0)", "distance_to_the_next_conduction_band_eV": 0.0, "hole_mass_mₑ": 5.7, "hole_masses_by_direction_mₑ": {"along b": 2.2, "along a": 18, "along c": 45}, "hole_density_of_states_mass_mₑ": 11, "effective_density_of_valence_states_at_300_K_per_cm3": 8.9e+20, "valence_top_at": "zone-boundary point k = (0, 0, 0.5)", "distance_to_the_next_valence_band_eV": 0.0}, "ground_state": {"method": "r²SCAN", "program": "dft", "energy_above_hull_meV_per_atom": 0, "magnetic_order": "none"}, "notes_on_the_results": {"notes": ["Electrons, whose edge lies at a point near k = (0, 0.47, 0): 1.40 mₑ along b, 11.2 along a and 100 along c, with a harmonic mean of 3.69. Their density-of-states mass, with all bands and valleys, is 8.96 mₑ. At the edge's own wavevector, the next band lies 0.02 eV higher. Among the states within 0.1 eV of the edge, that vertical distance falls to zero.", "Two bands meet at the valence top, to within 5 meV."], "on_the_method": {"known_error": "We have no test on bands as narrow as its electrons' and holes', whose masses depend strongly on the functional, and whose real carriers often hop as small polarons."}}, "run_times": {"this_property": ["r²SCAN single point with band energies, 5 runs (48 atoms, 12 k-points): from 17 s (bands at 24 k-points) to 2.2 min (bands at 320 k-points) on 16 vCPUs (AMD EPYC), summing to 6.8 min.", "r²SCAN single point with band energies (48 atoms, 12 k-points, bands at 2 k-points): 23 s on 4 vCPUs (AMD EPYC).", "BoltzTraP2, band interpolation and Boltzmann transport (48 atoms, 18 bands, 373 irreducible k-points): 4 s on 4 vCPUs (Intel Xeon).", "Together these used 1.9 vCPU-hours."]}}